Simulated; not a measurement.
{"formula": "NaCuCrTe3", "space_group": "P2_1/m", "property": "Bader charges", "method": {"name": "r²SCAN+rVV10, with Bader's analysis of the density", "program": "our DFT code", "known_error": "In our tests on over 100 crystals, our DFT code's and VASP's mean charges of an element differed by 0.01 e in the median, and by about 0.3 e at most, in perchlorates, where our DFT code's match a calculation with all the electrons."}, "notes": ["Sites are numbered by element in the order of the structure's list, and are given only where an element's atoms differ by 0.05 e or more.", "A Bader charge is not an oxidation state: in a salt it's usually smaller, and in an alloy it also counts how the atoms share the space.", "Our own script averages the atoms' charges, and gives any maximum of the density on a bond between two like atoms of a non-metal or metalloid to those atoms.", "Electrons between the atoms, as in an electride, count as an atom's unless the density has a maximum there.", "The values leave out spin–orbit coupling.", "The remaining notes are on the crystal's structure and ground state.", "r²SCAN+rVV10 can give a metal moments that are too large, or that the real one lacks, and can choose the wrong order."], "caution": "The crystal's structure or ground state is in some doubt; see the notes after the results.", "structure": {"cell": {"a": 8.466, "b": 3.922, "c": 9.576, "beta": 108.86}, "sites": [["Na", "2e", 0.2072, 0.25, 0.256], ["Cu", "2e", 0.0731, 0.25, 0.588], ["Cr", "2e", 0.6753, 0.25, 0.1572], ["Te", "2e", 0.1104, 0.25, 0.8663], ["Te", "2e", 0.5546, 0.25, 0.8545], ["Te", "2e", 0.7496, 0.25, 0.4591]], "relaxed_in": "r²SCAN+rVV10", "starting_structure": "a calculated one from the Alexandria database"}, "values": {"mean_charges_e": {"Na": 0.85, "Cu": 0.18, "Cr": 1.01, "Te": -0.68}, "charges_of_unlike_sites_e": {"Te1": -0.75, "Te2": -0.73, "Te3": -0.56}, "mean_basin_volumes_Å3": {"Na": 10.2, "Cu": 14.3, "Cr": 12.0, "Te": 38.0}}, "ground_state": {"method": "r²SCAN+rVV10", "program": "our DFT code", "energy_above_hull_meV_per_atom": 24, "magnetic_order": "ferromagnetic", "kind_of_order_is_decided_in_this_method": false}, "notes_on_the_results": {"notes": ["The remaining notes are on the crystal's structure and ground state.", "The magnetic order is undecided, since the lowest states are too close to rank with confidence."]}, "run_times": {"this_property": ["Our DFT code, r²SCAN+rVV10 single point with Bader charges (12 atoms, 320 k-points, spin-polarised): 97 s on 16 vCPUs (Intel Xeon)."]}}